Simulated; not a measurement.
{"formula": "C12H12BiI3N2", "space_group": "P-1", "property": "refractive index and optical absorption", "method": {"name": "r²SCAN with spin–orbit coupling, by independent particles, with the shift that would give HSE06's gap without the coupling, and without excitons, local fields or phonons", "program": "dft", "known_error": "In our tests it missed 15 measured gaps of compounds of Tl, Pb or Bi by 0.4 eV on average, mostly too low, and eight refractive indices were 4% too high."}, "notes": ["Each transition is smeared by 0.1 eV, which limits how well an onset is placed.", "Local fields would lower the index and the absorption most for light polarised perpendicular to its chains.", "The remaining notes are on the crystal's structure and ground state.", "Without spin–orbit coupling, the gap in r²SCAN+rVV10 of a compound of Pb, Bi or Po can be far wider than the real one, as it is in PbTe and Bi₂Te₃.", "With spin–orbit coupling a gap in r²SCAN+rVV10 is usually too narrow, so it needn't be nearer the real one than the gap without."], "caution": "The crystal's structure or ground state is in some doubt; see the notes after the results.", "structure": {"cell": {"a": 9.194, "b": 9.843, "c": 10.822, "alpha": 67.88, "beta": 71.73, "gamma": 83.58}, "sites": [["N", "2i", 0.1224, 0.142, 0.1962], ["N", "2i", 0.2683, 0.2307, 0.7271], ["H", "2i", 0.0062, 0.6812, 0.8864], ["H", "2i", 0.1146, 0.4013, 0.6969], ["H", "2i", 0.1709, 0.5054, 0.0928], ["H", "2i", 0.2626, 0.9789, 0.2807], ["H", "2i", 0.2952, 0.5885, 0.6666], ["H", "2i", 0.2907, 0.4943, 0.3553], ["H", "2i", 0.3671, 0.7502, 0.2788], ["H", "2i", 0.4233, 0.5581, 0.0999], ["H", "2i", 0.4368, 0.0747, 0.7519], ["H", "2i", 0.4221, 0.3502, 0.3933], ["H", "2i", 0.4467, 0.5871, 0.8604], ["H", "2i", 0.4511, 0.1507, 0.2663], ["C", "2i", 0.0975, 0.2865, 0.145], ["C", "2i", 0.1965, 0.3895, 0.1336], ["C", "2i", 0.23, 0.3717, 0.7035], ["C", "2i", 0.248, 0.0966, 0.2374], ["C", "2i", 0.3272, 0.3432, 0.1774], ["C", "2i", 0.3317, 0.4756, 0.686], ["C", "2i", 0.3522, 0.1928, 0.2294], ["C", "2i", 0.4105, 0.1896, 0.7332], ["C", "2i", 0.4081, 0.459, 0.3187], ["C", "2i", 0.4353, 0.4487, 0.174], ["C", "2i", 0.4802, 0.4341, 0.6925], ["C", "2i", 0.4814, 0.7128, 0.2835], ["Bi", "2i", 0.0714, 0.0459, 0.7656], ["I", "2i", 0.0173, 0.7321, 0.4686], ["I", "2i", 0.1935, 0.8338, 0.0251], ["I", "2i", 0.3007, 0.9038, 0.599]], "relaxed_in": "r²SCAN+rVV10", "starting_structure": "a measured one from the Crystallography Open Database"}, "values": {"refractive_index_at_long_wavelengths": 2.03, "electronic_permittivity": 4.11, "refractive_index_at_589_nm": 2.18, "refractive_index_at_589_nm_by_polarisation": {"at 42° from a": 2.0, "at 20° from c": 2.18, "at 48° from a": 2.34}, "birefringence_at_long_wavelengths": 0.23, "birefringence_at_589_nm": 0.339, "abbe_number": 6.6, "onset_of_direct_absorption_at_1_per_μm_eV": 2.93, "onset_above_band_gap_eV": 0.04, "onset_of_direct_absorption_at_10_per_μm_eV": 2.95, "direct_absorption_at_589_nm_per_μm": 0, "efficiency_of_an_ideal_solar_cell_0.5_μm_thick_by_direct_absorption_percent": 5.4}, "ground_state": {"method": "r²SCAN+rVV10", "program": "dft", "energy_above_hull_meV_per_atom": 170, "magnetic_order": "none"}, "notes_on_the_results": {"notes": ["Every transition is moved up by 0.62 eV, which without the coupling would make the least direct gap 3.30 eV, as in HSE06. The coupling narrows r²SCAN's least direct gap by 0.37 eV, to 2.31 eV, which the shift makes 2.93 eV. It narrows r²SCAN's band gap by 0.41 eV, and the same change turns the 3.30 eV in HSE06 into 2.89 eV.", "The polarisations' onsets lie close together: their spread, from where one reaches 1 per μm to where all do, is 0.06 eV.", "Up to 10 eV, the mean ε₂, smoothed by 0.1 eV, has peaks of 3.0 at 3.1 eV, 3.0 at 3.9 eV, 5.0 at 5.5 eV and 4.5 at 6.2 eV.", "Sunlight (AM1.5G) offers 2.5 mA/cm² above the band gap of 2.89 eV, of which a film 500 nm thick on a mirror, with no reflection at its front, absorbs 2.3. With only the radiative loss of a perfect absorber with that gap, a film's efficiency would be 5.4%.", "Without the coupling, by the same functional and shift, absorption would reach 1 per μm at 3.47 eV, which is 0.17 eV above its band gap of 3.30 eV; the spread between polarisations would be 0.41 eV; the index at 589 nm would be 2.09; the Abbe number would be 13.0; a film's efficiency would be 1.5%.", "HSE06's own gap with the coupling is 2.72 eV, where this spectrum takes 2.89.", "The remaining notes are on the crystal's structure and ground state.", "The ground state's band edges weren't searched for again with spin–orbit coupling, so its gap with that may be too wide."]}, "run_times": {"this_property": ["r²SCAN single point, 2 runs (60 atoms): 13 s (12 k-points) and 32 s (48 k-points) on 16 vCPUs (AMD EPYC).", "r²SCAN single point with band energies, 2 runs (60 atoms, 12 k-points): 32 s (bands at 38 k-points) and 37 s (bands at 68 k-points) on 16 vCPUs (AMD EPYC).", "HSE06 single point with band energies (60 atoms, 8 k-points, bands at 4 k-points): 37 s on 32 vCPUs (AMD EPYC).", "r²SCAN+SOC single point with band energies (60 atoms, 12 k-points, with a search for the band edges over many further k-points): 50 s on 16 vCPUs (AMD EPYC).", "r²SCAN+SOC single point with independent-particle optics (60 atoms, 12 k-points, 96-point k-mesh for the optics, 636 bands): 11 min on 16 vCPUs (AMD EPYC).", "r²SCAN single point with independent-particle optics, 2 runs (60 atoms, 318 bands): 84 s (3×3×3 k-mesh, k·p interpolation between the k-points) and 1.7 min (12 k-points, 96-point k-mesh for the optics) on 16 vCPUs (AMD EPYC).", "Together these used 4.7 vCPU-hours."]}}